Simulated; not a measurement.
{"formula": "WSeS", "space_group": "P-3m1", "property": "point defect", "of": {"defect": "Se vacancy"}, "method": {"name": "r²SCAN+rVV10 supercell at one k-point, searched from several starting structures in PBEsol, corrected for its size, and set against HSE06's band edges", "program": "VASP 6.6.1, with our DFT code for the band edges and the permittivity, and pydefect 0.10.1 for the correction", "known_error": "Seven anion vacancies' levels were 0.6 eV from measured ones on average; formation energies were 0.5 eV off for Schottky and Frenkel pairs, nearly all in halides, and a like calculation of neutral oxygen vacancies was 0.8 eV off."}, "notes": ["Charges from +2 to −2 were calculated, in a supercell of 54 atoms whose images lie 9.7 Å apart. There, at one mean-value k-point, away from Γ, VASP relaxed nine defect structures with PBEsol, and then, with r²SCAN+rVV10, the best at each charge that the defect held. A relaxation stops, often at its first step in the second functional, once it is predicted to gain under 4 meV more in the first or 8 meV in the second, and that gain is counted. One that runs out of steps may have up to 50 meV left. The size correction (after Kumagai and Oba) uses a static permittivity of 5.9 to 14.1 by axis."], "caution": "The crystal's structure or ground state is in some doubt; see the notes after the results.", "structure": {"cell": {"a": 3.234, "c": 12.83}, "sites": [["W", "2d", "1/3", "2/3", 0.2402], ["Se", "2d", "1/3", "2/3", 0.6274], ["S", "2d", "1/3", "2/3", 0.879]], "relaxed_in": "r²SCAN+rVV10", "starting_structure": "a calculated one from the Materials Project"}, "values": {"host_band_gap_eV": 1.39, "stable_charges": [0, -1], "transition_levels": [{"charges": "0/-1", "above_valence_band_eV": 1.05, "below_conduction_band_eV": 0.34}], "formation_energy_with_fermi_level_at_valence_band_top_eV": {"0": 1.95, "-1": 3.0, "-2": 4.64}, "formation_energy_with_fermi_level_in_mid_gap_eV": 1.95, "growth_for_these_energies": {"favours_the_defect": "most", "chemical_potentials_from_elements_at_0_K_eV": {"Se": -0.92}, "in_equilibrium_with": ["the phases into which the crystal would decompose, in its place", "elemental W", "solid WS₂ from the Materials Project"]}, "opposite_growth": {"chemical_potentials_from_elements_at_0_K_eV": {"Se": 0.0}, "in_equilibrium_with": ["the phases into which the crystal would decompose, in its place", "elemental Se"], "adds_to_formation_energy_eV": 0.92}, "unpaired_electrons": {"0": 0, "-1": 1}, "capture_of_a_carrier": {"charge_before": -1, "captures": "hole", "zero_phonon_line_eV": 1.05, "relaxation_energy_eV": 0.11, "mean_phonon_energy_meV": 20, "huang_rhys_factor": 5.5, "classical_barrier_to_nonradiative_capture_eV": 2.01, "emission_peak_if_radiative_eV": 0.94, "emission_width_at_300_K_eV": 0.18}}, "ground_state": {"method": "r²SCAN+rVV10", "program": "our DFT code", "energy_above_hull_meV_per_atom": 11, "magnetic_order": "none"}, "notes_on_the_results": {"notes": ["Aligned by the mean electrostatic potential, HSE06's valence-band top lies 0.21 eV below r²SCAN+rVV10's, and its conduction-band bottom 0.19 eV above r²SCAN+rVV10's, whose gap is 0.99 eV with the supercell's settings. These values leave out spin–orbit coupling, which narrows the ground state's gap by 0.05 eV. Unless it is said below, a deep level stays put while those edges move, so its depth changes by that edge's shift.", "At a charge of 0, its 3 nearest W (at first 2.52 Å away) move about 0.05 Å inwards. At a charge of −1, with one unpaired electron and 53% of the atoms' spin on one W, its 3 nearest W (at first 2.52 Å away) move about 0.05 Å inwards.", "These energies put the crystal 11 meV per atom above its competing phases of other formulas, which is within the functional's error, so it is taken as level with them, which narrows the chemical potentials' range or fixes them.", "At a charge of −1 the defect can capture a hole from the valence-band top, which frees 1.05 eV. The atoms then move, by 2.1 amu^½ Å in mass-weighted distance, and give 0.11 eV to phonons, so the emission peaks at 0.94 eV. By the forces that set off that motion, the phonons' mean energy is 20 meV, and so the Huang–Rhys factor is 5.5. That makes the band 0.11 eV wide at half its height in the cold, and 0.18 eV at 300 K. The two states' parabolas cross 2.0 eV up, which is the classical barrier to capture without light. Any error in HSE06's gap passes into these energies. Stiff modes rule the phonons' mean energy, so the Huang–Rhys factor is a lower bound. In our tests in GaN, this method's emission peaks were 0.15 to 0.9 eV too low.", "The remaining notes are on the crystal's structure and ground state.", "Only estimates put some other structures of this formula higher, so one may still be lower. They rest on stored DFT results in VASP's r²SCAN+rVV10, shifted by a fit to the scale of our DFT code's r²SCAN+rVV10. Only the shift depends on structures that a learned potential relaxed.", "At its size, the gap in r²SCAN+rVV10 is typically 20 to 40% too narrow, by our tests, and can be under half the real one."]}, "run_times": {"this_property": ["Our DFT code, r²SCAN single point, 2 runs (6 atoms): 6 s (98 k-points) and 8 s (432 k-points) on 4 vCPUs (AMD EPYC).", "Our DFT code, r²SCAN single point with band energies, 4 runs (6 atoms): from 5 s (225 k-points, bands at 4 k-points) to 11 s (98 k-points, bands at 96 k-points) on 4 vCPUs (AMD EPYC), summing to 30 s.", "Our DFT code, HSE06 single point with band energies (6 atoms, 225 k-points, bands at 4 k-points): 71 s on 16 vCPUs (Intel Xeon).", "Our DFT code, r²SCAN DFPT Γ-point phonons, permittivity and Born charges with their ground state (6 atoms, 225 k-points, further k-points of its own for the field's response): 32 s on 4 vCPUs (AMD EPYC 9R45).", "pydefect, finite-size charge corrections, 10 runs: 2 s each on 4 vCPUs, summing to 20 s.", "Its runs, timed or not, include those on the perfect crystal, and any on an element, but not those behind its hull of competing phases."]}}